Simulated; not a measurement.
{"material": "amorphous TiO₂", "defect": "interstitial Ca", "method": "These results are calculated by density functional theory, in the hybrid HSE06 unless a key names another functional. The film is modelled by 6 periodic cells, with no surface, which were chosen from 8 for a low energy and a wide gap. First the learned potential PET-MAD-S 1.6 quenched them from the melt at about 50 K/ps, with springs to keep hot anions from pairing. r²SCAN then aged each by keeping whichever of over 100 local disturbances lowered it, and r²SCAN+rVV10 relaxed it to zero stress. Plain r²SCAN then relaxed its atoms once more. Each site is a random hollow of a cell. The film only relaxes about the defect, and isn't melted or annealed with it, so an impurity that was there during growth may be bonded otherwise. The search can move the defect by a bond or more, and to another place at each charge. Our plane-wave PAW DFT code relaxed each charge at fixed volume and spin, first in r²SCAN (500 eV) from distorted starts and from the neighbouring charges' structures, and then in HSE06 (450 eV) from the best of those, at Γ. Spin–orbit coupling and zero-point motion are left out. Charged cells have Kumagai and Oba's correction, and vertical levels that of Gake et al., both in our own code, with the film's dielectric constants from perturbation theory in r²SCAN, at Γ in one to three of its cells.", "known_error": "In our tests, mostly on vacancies, H and main-group guests in oxides and nitrides, a site's thermodynamic level in HSE06 moved by 0.05 eV in VASP at the same structures (root mean square), by 0.2 in a cell four times as large, and by 0.2 with 60% more starts, which moved a mean of six sites by 0.1. Most hardly moved, and a few by 1 eV or more. Those starts moved HSE06's vertical levels by 0.4 eV, and formation energies in both HSE06 and r²SCAN by 0.2, apart from two sites in Si₃N₄. Where we compared them, HSE06's gaps of such cells lay from about 1.5 eV under measured ones (SiO₂ and AlN) to about 1 over (Nb₂O₅), so whether a level near an edge is in a real film's gap isn't settled.", "check_against_measurements": "In HSE06, eleven vertical levels in amorphous oxides were 0.9 eV from measured absorption, photoemission and detrapping energies (root mean square), which misses our bar of 0.6, though an absorption also has the attraction that these leave out. The error in a change was 1.2 eV, against 2.1 for predicting none. HSE06's thermodynamic levels in two silicate glasses failed against redox potentials in melts: under 80% of pairs were in order, and changes were worse than predicting none. A melt compensates each charge and these cells don't, and the errors follow the defect's charge, by about 1 eV for each unit.", "definitions": "A level is the Fermi level at which two relaxed charges are equal in energy, whatever barrier lies between them. A vertical level keeps the atoms of its first charge, and has no attraction between electron and hole. Each method's edges are its own highest filled and lowest empty levels of the same cell with nothing added. They can be tail states, and they and the film's own traps can lie on the miscoordinated atoms that a fast quench leaves. U is the level at which a charge gains an electron less that at which it loses one. It is given only at sites where every carrier is on or beside the defect, and the spin on the Ca changes in both steps with no bond between anions made or broken, so its mean needn't be the difference of the mean levels. A carrier counts as spread if under about half of it lies in a sphere of 15 atoms' volume. So small a cell can't hold a shallow, hydrogen-like state. A state with no unpaired electron is spin-restricted. Each method has its own state of each charge, which is the lowest that it found, except that one with a spread carrier has to be 0.7 eV lower to count, and one with a carrier trapped elsewhere 0.5 eV. Charges that weren't tried can be lower, as the film itself can trap further carriers. A bond is any contact within 0.45 Å of the covalent radii's sum that no third atom bridges at over 80°. Formation energies have the Fermi level at the method's own valence edge, and exchange atoms with fcc Ca. They leave out what the glass itself gained, where undoing the defect shows a gain. If the Ca held all the change, its formal valence would be the charge. An atom's spin or share is that in its Voronoi cell.", "charges_tried": ["+2", "+1", "0"], "site": "5 of 6", "place_angstrom": [10.03, 9.02, 8.81], "the_host_cells_atoms_by_number_of_bonds_in_r2scan": {"O": {"2": 16, "3": 49, "4": 7}, "Ti": {"5": 12, "6": 21, "7": 3}}, "structure_before_relaxing_made_from_the_r2scan_host": {"lattice_angstrom": [[10.598, 0.088, -0.123], [0.089, 10.547, -0.091], [-0.128, -0.089, 11.126]], "positions_angstrom": {"O1": [3.13, 9.48, 5.54], "O2": [3.75, 8.34, 9.42], "O3": [0.63, 1.91, 8.08], "O4": [7.34, 2.26, 3.4], "O5": [7.53, 2.37, 9.15], "O6": [6.27, 10.16, 5.37], "O7": [8.81, 9.53, 0.02], "O8": [8.12, 7.13, 4.63], "O9": [8.92, 0.26, 5.01], "O10": [9.63, 1.46, 10.42], "O11": [5.44, 4.07, 9.72], "O12": [1.95, 5.38, 2.14], "O13": [6.67, 7.08, 6.96], "O14": [5.39, 8.2, 3.67], "O15": [3.64, 4.04, 0.66], "O16": [0.79, 0.66, 3.8], "O17": [9.02, 5.43, 6.49], "O18": [6.1, 1.52, 6.97], "O19": [10.34, 7.64, 5.94], "O20": [7.91, 5.31, 10.35], "O21": [2.17, 3.1, 3.22], "O22": [5.11, 6.12, 11.08], "O23": [2.23, 6.89, 5.01], "O24": [5.13, 3.42, 3.04], "O25": [3.52, 4.98, 4.67], "O26": [7.21, 5.79, 2.03], "O27": [8.35, 9.03, 6.47], "O28": [0.64, 10.0, 6.58], "O29": [6.01, 10.56, 2.42], "O30": [3.5, 0.93, 7.66], "O31": [9.66, 4.08, 8.82], "O32": [0.9, 4.98, 6.38], "O33": [2.56, 6.31, 10.87], "O34": [4.18, 6.16, 2.51], "O35": [1.37, 2.35, 0.89], "O36": [4.38, 1.67, 1.07], "O37": [5.25, 1.43, 9.38], "O38": [9.12, 7.21, 8.45], "O39": [0.69, 5.95, 9.11], "O40": [3.6, 5.98, 8.48], "O41": [7.16, 1.04, 0.64], "O42": [3.0, 0.09, 2.86], "O43": [9.89, 7.13, 0.0], "O44": [0.43, 8.78, 4.14], "O45": [6.05, 5.76, 4.3], "O46": [0.76, 10.27, 1.14], "O47": [2.78, 3.23, 9.5], "O48": [1.81, 7.35, 7.38], "O49": [5.58, 9.85, 10.35], "O50": [8.08, 4.43, 4.51], "O51": [7.53, 10.13, 8.44], "O52": [6.28, 7.63, 9.26], "O53": [3.29, 3.84, 7.0], "O54": [4.33, 6.8, 6.23], "O55": [10.52, 4.6, 0.42], "O56": [8.95, 1.49, 7.19], "O57": [2.75, 0.55, 10.2], "O58": [6.61, 8.27, 1.22], "O59": [4.0, 8.55, 0.94], "O60": [9.91, 2.73, 2.27], "O61": [2.97, 8.24, 3.13], "O62": [1.12, 8.0, 1.58], "O63": [0.93, 8.61, 9.83], "O64": [8.27, 8.79, 3.0], "O65": [1.73, 1.91, 5.9], "O66": [6.5, 4.29, 7.0], "O67": [9.08, 0.44, 2.24], "O68": [4.9, 9.3, 7.54], "O69": [9.97, 2.68, 5.0], "O70": [6.81, 3.5, 1.24], "O71": [4.1, 1.34, 4.84], "O72": [-0.13, 4.94, 3.57], "Ti73": [7.53, 0.26, 6.55], "Ti74": [-0.62, 4.42, 5.19], "Ti75": [2.81, 5.58, 6.51], "Ti76": [0.62, 4.04, 2.14], "Ti77": [2.39, 1.54, 4.17], "Ti78": [2.83, 2.16, 11.14], "Ti79": [10.36, 1.41, 0.96], "Ti80": [6.63, 4.93, 0.08], "Ti81": [4.56, 0.14, 6.1], "Ti82": [7.0, 7.32, 3.13], "Ti83": [5.91, 1.85, 1.92], "Ti84": [4.88, 7.5, 7.9], "Ti85": [9.0, 1.65, 3.63], "Ti86": [9.2, 8.66, 4.8], "Ti87": [9.77, 5.48, 10.18], "Ti88": [9.52, 2.36, 8.8], "Ti89": [4.16, 10.36, 9.14], "Ti90": [2.43, 2.4, 7.66], "Ti91": [1.58, 8.54, 5.8], "Ti92": [3.72, 4.79, 10.17], "Ti93": [6.8, 0.66, 9.95], "Ti94": [6.84, 4.29, 3.14], "Ti95": [7.78, 9.87, 1.47], "Ti96": [1.46, 9.57, 2.8], "Ti97": [2.67, 6.98, 1.54], "Ti98": [10.57, 8.75, 0.02], "Ti99": [10.46, 6.39, 7.28], "Ti100": [7.19, 5.58, 5.88], "Ti101": [4.5, 9.42, 2.48], "Ti102": [0.01, 1.09, 6.36], "Ti103": [2.07, 7.3, 9.3], "Ti104": [7.72, 8.19, 8.07], "Ti105": [3.97, 6.92, 4.31], "Ti106": [6.11, 2.94, 8.19], "Ti107": [3.55, 4.41, 2.94], "Ti108": [5.35, 7.99, 10.91], "Ca109": [10.03, 9.02, 8.81]}}, "gap_in_hse06_ev": 4.22, "gap_in_r2scan_ev": 2.98, "levels": [{"charges": "+2/+1", "above_valence_edge_in_hse06_ev": 3.51, "below_conduction_edge_in_hse06_ev": 0.71, "above_valence_edge_in_r2scan_ev": 2.8, "notes_on_hse06": ["Here a carrier lies mainly on the film's atoms beyond the defect's first neighbours at charge +1, in a trap that the film has anyway or that the defect made."]}, {"charges": "+1/0", "above_valence_edge_in_hse06_ev": 3.74, "below_conduction_edge_in_hse06_ev": 0.48, "above_valence_edge_in_r2scan_ev": 3.05, "notes_on_hse06": ["Here a carrier lies mainly on the film's atoms beyond the defect's first neighbours at charge +1 and 0, in a trap that the film has anyway or that the defect made."]}], "states_in_hse06": [{"charge": "+2", "unpaired_electrons": 0, "lowest_of_the_charges_tried_at_fermi_levels": "below 3.51 eV", "formation_energy_in_r2scan_ev": -8.98, "correction_included_in_hse06_ev": 0.72, "bonds_of_the_added_Ca": "O at 2.19, O at 2.28, O at 2.29, O at 2.32, O at 2.40 Å", "unpaired_electrons_tried_in_either_method": [0], "starts": {"HSE06": 2, "r²SCAN": 7}, "largest_force_ev_per_angstrom": 0.014, "relaxed_positions_of_atoms_that_moved_over_0.15_angstrom": {"O10": [9.89, 1.29, 10.26], "O16": [0.83, 0.61, 3.97], "O18": [6.39, 1.73, 6.96], "O28": [0.72, 10.04, 6.7], "O43": [9.87, 6.99, 0.09], "O55": [10.58, 4.46, 0.39], "O56": [9.09, 1.43, 7.21], "O63": [0.92, 8.47, 9.99], "Ti81": [4.39, 0.0, 6.08], "Ti98": [10.53, 8.57, 0.2], "Ti103": [2.1, 7.15, 9.34], "Ca109": [11.49, 10.5, 8.86]}}, {"charge": "+1", "unpaired_electrons": 1, "carriers": "some trapped elsewhere in the film", "lowest_of_the_charges_tried_at_fermi_levels": "above 3.51 eV and below 3.74 eV", "formation_energy_in_r2scan_ev": -6.19, "correction_included_in_hse06_ev": 0.37, "bonds_of_the_added_Ca": "O at 2.19, O at 2.27, O at 2.29, O at 2.32, O at 2.41 Å", "atoms_with_most_spin": [{"atom": "Ti75", "spin": 0.8, "from_the_added_atom_angstrom": 5.7, "bonds": "O at 1.95, O at 2.03, O at 2.05, O at 2.12, O at 2.13, O at 2.26, O at 2.28 Å"}], "other_minima": [{"uncorrected_energy_over_this_in_hse06_ev": 0.05, "unpaired_electrons": 1}], "unpaired_electrons_tried_in_either_method": [1], "starts": {"HSE06": 4, "r²SCAN": 18}, "largest_force_ev_per_angstrom": 0.013, "relaxed_positions_of_atoms_that_moved_over_0.15_angstrom": {"O10": [9.88, 1.29, 10.25], "O16": [0.82, 0.63, 3.96], "O18": [6.37, 1.72, 6.96], "O43": [9.88, 6.99, 0.1], "O55": [10.57, 4.45, 0.39], "O62": [1.1, 7.96, 1.72], "O63": [0.92, 8.48, 10.0], "Ti81": [4.38, 0.01, 6.08], "Ti98": [10.54, 8.58, 0.2], "Ti103": [2.11, 7.16, 9.34], "Ca109": [11.5, 10.51, 8.85]}}, {"charge": "0", "unpaired_electrons": 2, "carriers": "some trapped elsewhere in the film", "lowest_of_the_charges_tried_at_fermi_levels": "above 3.74 eV", "formation_energy_in_r2scan_ev": -3.14, "bonds_of_the_added_Ca": "O at 2.19, O at 2.27, O at 2.29, O at 2.31, O at 2.41 Å", "atoms_with_most_spin": [{"atom": "Ti75", "spin": 0.8, "from_the_added_atom_angstrom": 5.7, "bonds": "O at 1.95, O at 2.02, O at 2.04, O at 2.12, O at 2.14, O at 2.26, O at 2.27 Å"}, {"atom": "Ti108", "spin": 0.75, "from_the_added_atom_angstrom": 5.3, "bonds": "O at 1.94, O at 1.98, O at 1.99, O at 2.01, O at 2.05, O at 2.15 Å"}], "other_minima": [{"uncorrected_energy_over_this_in_hse06_ev": 0.44, "unpaired_electrons": 0}], "unpaired_electrons_tried_in_either_method": [0, 2], "starts": {"HSE06": 3, "r²SCAN": 32}, "largest_force_ev_per_angstrom": 0.021, "relaxed_positions_of_atoms_that_moved_over_0.15_angstrom": {"O10": [9.87, 1.28, 10.25], "O16": [0.82, 0.62, 3.99], "O18": [6.39, 1.73, 6.95], "O43": [9.89, 6.97, 0.12], "O55": [10.55, 4.45, 0.38], "O62": [1.08, 7.97, 1.75], "O63": [0.89, 8.48, 10.01], "Ti81": [4.38, -0.01, 6.09], "Ti98": [10.51, 8.58, 0.22], "Ti103": [2.09, 7.16, 9.35], "Ti108": [5.2, 7.98, 10.83], "Ca109": [11.49, 10.5, 8.86]}}]}